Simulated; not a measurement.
{"formula": "CaAu2GaAl", "space_group": "I-4m2", "property": "orbital make-up of the electronic states", "method": {"name": "r²SCAN, with Löwdin's projections of the states", "program": "our DFT code", "known_error": "In our tests on 61 crystals, our DFT code and VASP agreed within 0.05 eV on a centre and 1 point on a share nine times in ten, but another choice of orbitals often changes a share by 10 to 60% of itself, and typically moves a centre by 0.1 eV, or by 0.3 for an early metal's d and 0.7 for a metal's p."}, "notes": ["Our DFT code projects the states on free atoms' orbitals, made orthogonal by Löwdin's method, and our own script averages over energy, so counts and shares are approximate.", "A shell's centre is the mean energy of the middle 80% of its filled states, over all its element's atoms, and its marks are the means around their 10% and 90% points. Its count includes its share of the bonds, so a formally empty shell has one too.", "Energies are from the Fermi level, and states are counted down to −12 eV, or −17 for Ga 4s, Ga 4p and Al 3p. A shell may have gaps between its marks, so its centre is a mean and needn't be a level. Weight in a distant band can pull a mark far out, and the centre too.", "Densities of states are of both spins, and are converged to about 5%, except beside narrow peaks and in dips. Those at the Fermi level are averaged over about 0.1 eV, so beside a steep edge they take in its tail.", "The rest of the states lies in shells that aren't named, such as most elements' outer s, or in no orbital, as between the atoms. Most metals' empty p shells aren't projected on, so their neighbours' counts and shares take in part of that weight.", "The empty d shell of Ca is projected on for the shares, and not for the counts.", "The d shell of Ca is wide enough to take in part of the neighbours' states, so its weight at the Fermi level can be too high.", "These states are calculated without spin–orbit coupling, which would split Au 5d."], "caution": "The crystal's structure or ground state is in some doubt; see the notes after the results.", "values": {"filled_shells": {"Au 5d": {"electrons_per_atom": 9.6, "centre_eV": -5.36, "lower_mark_eV": -6.4, "upper_mark_eV": -4.0}, "Ga 4s": {"electrons_per_atom": 1.3, "centre_eV": -6.58, "lower_mark_eV": -9.7, "upper_mark_eV": -1.5}, "Ga 4p": {"electrons_per_atom": 2.5, "centre_eV": -3.59, "lower_mark_eV": -7.5, "upper_mark_eV": -0.4}, "Al 3p": {"electrons_per_atom": 2.4, "centre_eV": -3.69, "lower_mark_eV": -8.2, "upper_mark_eV": -0.4}}, "states_at_the_fermi_level_per_eV_per_atom": 0.45, "mean_states_per_eV_per_atom_in_ranges_from_the_fermi_level": {"−1.5 to 0 eV": 0.39, "−0.3 to 0 eV": 0.45, "0 to 0.3 eV": 0.44, "0 to 1.5 eV": 0.35}, "shares_at_the_fermi_level_percent": {"Ga 4p": 25, "Al 3p": 23, "Ca 3d": 19, "Au 5d": 11, "Ga 4s": 2, "the rest": 21}, "states_at_the_fermi_level_per_eV_per_atom_of_its_element": {"Ca 3d": 0.42, "Au 5d": 0.12, "Ga 4s": 0.056, "Ga 4p": 0.56, "Al 3p": 0.51}}, "structure": {"cell": {"a": 4.198, "c": 11.538}, "sites": [["Ca", "2a", 0, 0, 0], ["Au", "4e", 0, 0, 0.3807], ["Ga", "2c", 0, 0.5, 0.25], ["Al", "2d", 0, 0.5, 0.75]], "relaxed_in": "r²SCAN", "starting_structure": "a calculated one from the Alexandria database"}, "ground_state": {"method": "r²SCAN", "program": "our DFT code", "energy_above_hull_meV_per_atom": 26, "magnetic_order": "none"}, "notes_on_the_results": {"notes": ["Within 1.5 eV of the Fermi level the density of states, per eV and atom and averaged over about 0.1 eV, is highest (0.46) at −0.45 eV. It stays above half of that from −2.98 to +1.48 eV, which reaches beyond those 1.5 eV. Within 1.5 eV of the Fermi level it is lowest (0.22) at the upper end of that range.", "The remaining notes are on the crystal's structure and ground state.", "Another structure of this formula, one from OQMD in space group P4/nmm, lies 25 meV per atom below the crystal."]}, "run_times": {"this_property": ["Our DFT code, r²SCAN single point with density of states, 2 runs (5 atoms, 9×9×9 k-mesh, 17×17×17 k-mesh for the density of states): 58 to 59 s each on 4 vCPUs (AMD EPYC).", "Of these, the runs added for the analysis of the shells (methods run: r²SCAN) used 3.9 vCPU-minutes.", "Of these, the runs added for the analysis of the Fermi level (methods run: r²SCAN) used 3.9 vCPU-minutes.", "A calculation may also rest on runs that weren't added for it."]}}